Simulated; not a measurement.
{"reaction": "CHBr3 → CBr3 + H", "what": "Loss of H from tribromomethane as a radical, in the gas", "about": "Each species is calculated as one uncharged molecule in vacuum, in its lowest form found, whatever its form in a real solid, liquid or vapour. Molecules are chosen to fill series, and some have never been made.", "series": ["Loss of H from MHBr3 as a radical, in the gas", "Loss of H from CHZ3 as a radical, in the gas", "Loss of H from CHₙBr₄₋ₙ as a radical, in the gas"], "method": {"program": "The DFT code, in Gaussian basis sets, with all electrons and scalar relativity (X2C).", "structures": "Shapes, conformers and spins were searched with the learned potential OrbMol-v2. The lowest few of each spin were then relaxed in PBE0-D3(BJ), which also gave the harmonic vibrations. That used x2c-TZVPPall on C and H, and the energies' basis on other atoms.", "energies": "Single points on those structures, each with a search for lower electronic states, in x2c-TZVPPall (quadruple zeta from K on) with added diffuse functions, and with no counterpoise correction. Open shells are unrestricted, and so is a singlet where that lowers it. Each species has the spin that is lowest in ωB97M-V, which is the main method. ωB97M(2) is a double hybrid.", "CCSD(T)": "On restricted Hartree–Fock orbitals, in x2c-TZVPPall, plus MP2's change on going to x2c-QZVPPall with added diffuse functions. Hf to Hg instead have cc-pwCVTZ-PP and cc-pwCVQZ-PP, with core potentials. The valence is correlated, with any shells just under it, and the rest is frozen. It isn't extrapolated to a complete basis.", "thermal_terms": "An ideal gas at 1 bar, of rigid rotors with PBE0-D3(BJ)'s unscaled harmonic vibrations. The entropy of modes under about 100 cm⁻¹ is damped by Grimme's formula. Only one conformer counts, so entropies and free energies of floppy molecules are rough. All the methods share these terms, and the spin–orbit shift.", "charges_and_bond_orders": "Intrinsic charges and spin populations come from the DFT code's own form of intrinsic atomic orbitals, and bond orders are Wiberg–Mayer indices in similar orbitals.", "spin_orbit_coupling": "Only degenerate radicals' first-order lowering is counted, from their PBE0 orbitals, or for a free atom from the DFT code's built-in PBE atom."}, "check_against_measurements": "On 36 measured main-group bond enthalpies (nearly all to H, halogens or alkyls, and none of them to Ga or In), ωB97M-V is off by a mean of 10 kJ/mol (3.1%), and passes the marks that were set beforehand. Its changes between like molecules are 18% off, and 40 of the 40 clear ones have the right sign. The other methods' mean errors are PBE0-D3(BJ) 4.7% on 39, r²SCAN-D4 5.4% on 39, ωB97M(2) 3.3%, CCSD(T) 3.3% on 38. Cases that the two ωB97M functionals were probably fitted to don't count for those.", "check_of_the_search": "Of 139 random reactions that were searched again, with 2.5 times the effort and other random starts, 0 of 263 species and 2 of 32 saddles came out over 4 kJ/mol lower. The largest fall in a barrier was 41 kJ/mol (13%). The reaction enthalpies moved by a mean of 0.1 kJ/mol (0.04%). That leaves out 1 whose repeat hadn't ended.", "products_less_reactants": {"enthalpy_at_298_K_kJ_per_mol": {"ωB97M-V": 393.1, "PBE0-D3(BJ)": 373.1, "r²SCAN-D4": 367.4, "ωB97M(2)": 393.4, "CCSD(T)": 393.0}, "agreement": "The 5 values agree on its sign. They span 26 kJ/mol, or 7% of ωB97M-V's.", "its_parts_kJ_per_mol": {"ωB97M-V electronic energy": 419.7, "spin–orbit shift": 0.0, "PBE0-D3(BJ) zero-point energy": -32.9, "heating to 298 K": 6.3}, "PBE0-D3(BJ)_entropy_at_298_K_J_per_mol_K": 121, "ωB97M-V_Gibbs_energy_at_1_bar_kJ_per_mol": {"298 K": 357, "500 K": 332, "700 K": 305}, "D3(BJ)_dispersion's_part_of_PBE0's_value_kJ_per_mol": 1.8}, "the_broken_bond_in_PBE0-D3(BJ)": {"ligand": "H", "distances_Å": {"C–H": 1.082}, "bond_order": 0.91, "relaxed_force_constant_N_per_m": 560, "ligand's_intrinsic_charge_e": 0.24, "ligand's_Bader_charge_e": 0.13, "electronic_energy_to_part_the_unrelaxed_fragments_kJ_per_mol": 417, "their_relaxation_afterwards_kJ_per_mol": {"the rest": -18, "the ligand": 0}}, "ceilings_on_the_rate": {"method": "A rough ceiling, as no path was searched: the equilibrium constant, times the rate at which the two products would rejoin if every collision of hard spheres 5 Å across did so, and at most kT/h. A barrier to rejoining, a change of spin or the need to line up makes the real rate lower, perhaps by powers of ten. It's the forward rate alone, in the high-pressure limit, so a small molecule at a reactor's pressure can be far slower, and a surface far faster. The rates aren't checked against measurements, and an error of 10 kJ/mol changes one 8-fold at 300 °C. The methods share their entropies, whose error can be tenfold too, and isn't in the spread.", "200 °C": {"log10_of_the_rate_per_s": {"ωB97M-V": -26.4, "PBE0-D3(BJ)": -24.2, "r²SCAN-D4": -23.6, "ωB97M(2)": -26.4, "CCSD(T)": -26.4}, "spread_across_methods_in_powers_of_ten": 2.9, "in_ωB97M-V": {"set_by": "the products' parting", "ΔH_kJ_per_mol": 396, "log10_of_the_prefactor_of_exp(−ΔH/RT)_per_s": 17.3}}, "300 °C": {"log10_of_the_rate_per_s": {"ωB97M-V": -18.8, "PBE0-D3(BJ)": -17.0, "r²SCAN-D4": -16.5, "ωB97M(2)": -18.8, "CCSD(T)": -18.8}, "spread_across_methods_in_powers_of_ten": 2.4, "in_ωB97M-V": {"set_by": "the products' parting", "ΔH_kJ_per_mol": 397, "log10_of_the_prefactor_of_exp(−ΔH/RT)_per_s": 17.4}}, "400 °C": {"log10_of_the_rate_per_s": {"ωB97M-V": -13.5, "PBE0-D3(BJ)": -11.9, "r²SCAN-D4": -11.5, "ωB97M(2)": -13.5, "CCSD(T)": -13.5}, "spread_across_methods_in_powers_of_ten": 2.0, "in_ωB97M-V": {"set_by": "the products' parting", "ΔH_kJ_per_mol": 398, "log10_of_the_prefactor_of_exp(−ΔH/RT)_per_s": 17.4}}}, "species": [{"species": "CHBr3", "name": "tribromomethane", "formula": "CHBr3", "spin": "singlet", "starts_relaxed": {"by the learned potential": 16, "by DFT, until clearly higher": 3}, "in_PBE0-D3(BJ)": {"bonds_to_the_centre": [{"ligand": "H", "count": 1, "distances_Å": {"C–H": 1.082}, "bond_order": 0.91, "relaxed_force_constant_N_per_m": 560, "ligand's_intrinsic_charge_e": 0.24}, {"ligand": "Br", "count": 3, "distances_Å": {"C–Br": 1.92}, "bond_order": 1.0, "relaxed_force_constant_N_per_m": 240, "ligand's_intrinsic_charge_e": 0.02}], "angles_degrees": {"Br–C–Br": [112], "Br–C–H": [107]}, "centre's_charge_e": {"intrinsic": -0.31, "Bader": -0.03}, "dipole_moment_D": 0.84, "highest_filled_level_eV": -8.09, "orbital_gap_eV": 6.23, "zero_point_energy_kJ_per_mol": 47.6, "entropy_at_298_K_J_per_mol_K": 330, "strongest_harmonic_infrared_bands_[cm⁻¹,km/mol]": [[678, 200], [1165, 62], [3200, 7]], "atoms_Å": "C 0.000 0.000 0.000; H 0.269 -1.045 0.072; Br 0.125 0.491 -1.852; Br 1.247 0.982 1.080; Br -1.796 0.168 0.659"}}, {"species": "CBr3", "name": "carbon tribromide", "formula": "CBr3", "spin": "doublet", "⟨S²⟩_in_ωB97M-V": 0.755, "starts_relaxed": {"by the learned potential": 16, "by DFT, until clearly higher": 3}, "in_PBE0-D3(BJ)": {"bonds_to_the_centre": [{"ligand": "Br", "count": 3, "distances_Å": {"C–Br": 1.862}, "bond_order": 1.12, "relaxed_force_constant_N_per_m": 281, "ligand's_intrinsic_charge_e": 0.11}], "angles_degrees": {"Br–C–Br": [117]}, "centre's_charge_e": {"intrinsic": -0.32, "Bader": -0.11}, "centre's_intrinsic_spin_population": 0.77, "dipole_moment_D": 0.19, "highest_filled_level_eV": -6.39, "orbital_gap_eV": 3.74, "zero_point_energy_kJ_per_mol": 14.8, "entropy_at_298_K_J_per_mol_K": 337, "strongest_harmonic_infrared_bands_[cm⁻¹,km/mol]": [[238, 1], [329, 1], [793, 253]], "atoms_Å": "C 0.000 0.000 0.000; Br 1.861 0.008 0.072; Br -0.795 -0.764 -1.500; Br -0.894 1.416 0.815"}}, {"species": "H", "name": "hydrogen atom", "formula": "H", "smiles": "[H]", "spin": "doublet", "⟨S²⟩_in_ωB97M-V": 0.75}], "run_times": ["search over shapes, conformers and spins, with the learned potential OrbMol-v2, 2 runs (4 to 5 atoms): 22 to 23 s each on 4 vCPUs (AMD EPYC).", "PBE0-D3(BJ) relaxations and vibrations, in the DFT code, 3 runs (1 to 5 atoms): 4 to 346 s each on 4 vCPUs (AMD EPYC, Intel Xeon).", "single points in four functionals, with PBE0's charges and bond orders, in the DFT code, 3 runs (1 to 5 atoms): 7 to 70 s each on 4 vCPUs (AMD EPYC, Intel Xeon).", "CCSD(T) in a triple-zeta basis, and MP2 in a quadruple-zeta one, in the DFT code, 2 runs (4 to 5 atoms): 32 to 101 s each on 8 vCPUs (AMD EPYC).", "CCSD(T) in a triple-zeta basis, and MP2 in a quadruple-zeta one, in the DFT code (1 atoms): 2 s on 4 vCPUs (AMD EPYC).", "PBE0-D3(BJ) single points of the two unrelaxed fragments, in the DFT code (4 atoms): 8 s on 4 vCPUs (AMD EPYC)."]}